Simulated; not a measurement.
{"formula": "YMgZn", "space_group": "P-62m", "property": "plasma frequency and Fermi velocity", "method": {"name": "r²SCAN", "program": "The DFT code and BoltzTraP2 26.3.1", "known_error": "In our tests on 28 metals, its plasma frequencies missed the measured ones by 13% in the median and were mostly too high, most of all in the magnets Fe and FeSn, at 1.7 and 2.6 times the measured."}, "notes": ["BoltzTraP2 interpolated the bands from 228 irreducible k-points. The sums over the Fermi surface are at 300 K, without spin–orbit coupling. The plasma frequency is Drude's, unscreened. All electrons are taken to have one mean free path λ, which isn't calculated. Correlations that make electrons heavier are left out."], "structure": {"cell": {"a": 7.583, "c": 4.09}, "sites": [["Y", "3f", 0.4135, 0, 0], ["Mg", "3g", 0.7542, 0, 0.5], ["Zn", "1a", 0, 0, 0], ["Zn", "2d", "1/3", "2/3", 0.5]], "relaxed_in": "r²SCAN", "starting_structure": "a calculated one from the Materials Project"}, "values": {"plasma_frequency_eV": 3.42, "rms_fermi_velocity_1e5_m_per_s": 3.76, "resistivity_times_mean_free_path_1e-16_ohm_m2": 17.1, "lowest_plasma_frequency_eV": 2.5, "highest_plasma_frequency_eV": 4.76, "resistivity_times_mean_free_path_along_best_axis_1e-16_ohm_m2": 9.45, "resistivity_times_mean_free_path_along_worst_axis_1e-16_ohm_m2": 28.6}, "ground_state": {"method": "r²SCAN", "program": "dft", "energy_above_hull_meV_per_atom": 0, "magnetic_order": "none"}, "notes_on_the_results": {"notes": ["The plasma frequency is 2.50 eV in the ab plane and 4.76 along c, with a root mean square of 3.42.", "The resistivity times λ is 28.6 × 10⁻¹⁶ Ω m² in the ab plane and 9.45 along c, with a harmonic mean of 17.1."]}, "run_times": {"this_property": ["r²SCAN single point with band energies (9 atoms, 270 k-points, bands at 49 k-points): 40 s on 4 vCPUs (AMD EPYC).", "r²SCAN single point with band energies, 4 runs (9 atoms, 270 k-points): from 9 s (bands at 108 k-points) to 30 s (bands at 320 k-points) on 16 vCPUs, summing to 72 s.", "BoltzTraP2, band interpolation and Boltzmann transport, 3 runs (9 atoms, 7 bands): from 5 s (108 irreducible k-points) to 6 s (49 irreducible k-points) on 4 vCPUs (AMD EPYC), summing to 16 s.", "Together these used 23 vCPU-minutes."]}}